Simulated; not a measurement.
{"formula": "Lu2Ta2O7", "space_group": "Fd-3m", "property": "surface energy and work function", "of": {"face": "(1 1 1)", "terminations": ["3 O, with LuTa3 at 0.58 Å beneath it as cut", "3 O, with O at 0.16 Å beneath it as cut"]}, "method": {"name": "r²SCAN on a slab", "program": "dft", "known_error": "In our r²SCAN tests, work functions were 0.2 eV too low on average and up to 0.7 (37 faces of 16 crystals), and five elements' mean surface energies within 21% of measurement; compounds' are untested."}, "notes": ["The surface stress is rough: in our test on one face of a metal, it went from 0.8 to 1.9 N/m with the mesh and the thickness.", "The cut breaks 9.0 Lu–O (2.20 to 2.36 Å) and 6.7 Ta–O (2.05 Å) bonds per nm², for the two new faces together.", "The slab's two sides differ, so its energy and stress are their means, and any pair of numbers is in the order of the terminations.", "The slab is bare and stoichiometric. A learned potential (PET-OMat) chose its cut and starting positions, from which r²SCAN relaxed it, with its middle held. A reconstruction may have been missed, and no other thickness was tried.", "The values leave out spin–orbit coupling."], "caution": "Some of these results are doubtful; see the notes after them.", "structure": {"origin_choice": 2, "cell": {"a": 10.145}, "sites": [["Lu", "16c", 0, 0, 0], ["Ta", "16d", 0.5, 0.5, 0.5], ["O", "8a", 0.125, 0.125, 0.125], ["O", "48f", 0.4015, 0.125, 0.125]], "relaxed_in": "r²SCAN", "starting_structure": "a guess, made by putting other elements into another crystal's structure, and relaxing or resizing it with learned potentials", "slab": {"atoms": 44, "thickness_A": 11.7, "surface_cell": {"a": 7.17, "b": 7.17, "gamma": 120.0}}}, "values": {"mean_surface_energy_J_per_m2": null, "work_function_eV": [3.37, 3.43], "mean_tensile_surface_stress_averaged_over_directions_N_per_m": 3.0, "outer_atoms_move_out_from_slab_middle_A": [{"O": 0.1}, {"O": 0.06}]}, "ground_state": {"method": "r²SCAN", "program": "dft", "energy_above_hull_meV_per_atom": 126, "magnetic_order": "none"}, "notes_on_the_results": {"notes": ["Relaxed in a learned potential, the crystal would itself distort in this face's cell. That may have lowered the surface energy by up to 0.22 J/m², so it isn't given as a value. The slab's free planes may have distorted too, so its other values are less sure.", "The remaining notes are on the crystal's structure and ground state.", "The ground state's bands, in r²SCAN, touch or overlap only slightly, and that functional can close a real gap."]}, "run_times": {"this_property": ["The learned potential PET-OMat, first guess at the structure, which DFT may not use (22 atoms): 9 s on 4 vCPUs (AMD EPYC).", "The learned potential PET-OMat, screening and relaxations of candidate slabs, 4 runs: from 86 s (at most 112 atoms, 1 face) to 4.3 min (at most 112 atoms, 7 faces) on 16 vCPUs (Intel Xeon), summing to 13 min.", "r²SCAN relaxation in a fixed cell, 4 runs (cell with vacuum): from 37 s (44 atoms, 36 k-points, 8 steps) to 5.8 min (66 atoms, 36 k-points, 12 steps) on 16 vCPUs (AMD EPYC), summing to 12 min.", "r²SCAN single point, 7 runs: from 25 s (44 atoms, 64 k-points, cell with vacuum) to 3.5 min (66 atoms, 64 k-points, cell with vacuum) on 16 vCPUs (AMD EPYC), summing to 10 min.", "r²SCAN single point with band energies, 2 runs (66 atoms, cell with vacuum): 2.5 min (48 k-points, bands at 14 k-points) and 5.2 min (64 k-points, bands at 20 k-points) on 16 vCPUs.", "Together these used 11 vCPU-hours.", "These runs were for 4 cuts of its faces together."]}}